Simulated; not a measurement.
{"formula": "CoNi", "space_group": "P4/mmm", "property": "phonon-limited electrical resistivity", "method": {"name": "Harmonic phonons and their coupling to each spin's electrons by linear response in PBEsol, without spin–orbit coupling, and then the Boltzmann equation with the spins held in the ground state's order, whose result our own script scales to the converged plasma energies", "program": "dft", "known_error": "It leaves out magnons and disorder of the spins, and in our tests it gave 0.24 to 0.79 times the measured resistivities of seven magnets that are ordered at 300 K, and Fe's current a polarisation of 21%, against 77% measured in a film (arXiv:2412.20531)."}, "notes": ["Its metals are perfectly ordered here, and a real alloy of them may not be. The resistivity is the ordered model's. Scattering by disorder is left out, and can far outweigh the phonons', so the disordered alloy's may be many times higher.", "The mesh of phonons stands for a supercell 12 Å wide.", "The resistivity that is given without an axis is the inverse of the conductivity's mean over directions, any mean free path is a mean too, and each plasma energy a root mean square.", "The current is shared between the spins by Ziman's formula, as if only phonons scattered, and no collision flipped a spin.", "Magnons and disorder of the spins are left out. They add to the resistivity and mix the two spins' currents, the more so the nearer the ordering temperature is, which isn't calculated here.", "A magnet's phonons are interpolated plainly, with no correction from the mesh for the Fermi surface, which can put λ a fifth or more off.", "These numbers are for spins that are held in order, which can itself make directions differ. If the real crystal orders only below 300 K, or not at all, then at 300 K its current isn't polarised, and any disordered moments may scatter more than the phonons do.", "It's in PBEsol since we don't run r²SCAN's linear response on magnets.", "The remaining notes are on the crystal's structure and ground state.", "r²SCAN puts the magnetic metals Cr, Fe and Co too low in energy beside many of their compounds, so one that has been made can seem unstable, most of all where that element is among its competing phases.", "r²SCAN can give a metal moments that are too large, or that the real one lacks, and can choose the wrong order."], "caution": "Some of these results are doubtful; see the notes after them.", "structure": {"cell": {"a": 2.43, "c": 3.602}, "sites": [["Co", "1a", 0, 0, 0], ["Ni", "1d", 0.5, 0.5, 0.5]], "relaxed_in": "r²SCAN", "starting_structure": "a calculated one from the Alexandria database"}, "values": {"resistivity_300K_microohm_cm": 1.9, "resistivity_by_axis_300K_microohm_cm": {"a": 1.9, "c": 1.9}, "current_weighted_mean_free_path_300K_nm": 69, "currents_spin_polarisation_towards_the_majority_percent": 86, "largest_size_of_that_polarisation_along_any_direction_percent": 87, "carriers_by_spin": {"majority": {"plasma_energy_eV": 5.5, "states_at_fermi_level_per_eV_per_atom": 0.15, "electron_phonon_coupling_lambda": 0.062, "transport_electron_phonon_coupling": 0.061}, "minority": {"plasma_energy_eV": 4.2, "states_at_fermi_level_per_eV_per_atom": 0.87, "electron_phonon_coupling_lambda": 0.42, "transport_electron_phonon_coupling": 0.5}}}, "measured": ["Measured on Ni50Co50 (Fm-3m): resistivity 24 μΩ cm (298 K).", "Measured on CoNi (alloy, Fm-3m): resistivity 9 μΩ cm (300 K, four-point probe)."], "ground_state": {"method": "r²SCAN", "program": "dft", "energy_above_hull_meV_per_atom": 12, "magnetic_order": "ferromagnetic"}, "notes_on_the_results": {"notes": ["The values aren't for the structure given, but for the one to which it relaxes again in PBEsol, where its volume is 2.1% smaller. The moments within its atoms' spheres are 12% below the ground state's, and its net moment is 2.34 μB per formula unit, against the ground state's 2.58.", "Any mean free path isn't scaled to the converged plasma energies, and its convergence wasn't checked. With an eighth of the points on the mesh for the Fermi surface, the resistivity differs by up to 5%. For any spin that carries much of the current, the full mesh's density of states is within 3% of the converged one. The phonons' own mesh wasn't refined.", "The remaining notes are on the crystal's structure and ground state.", "The crystal lies 12 meV per atom above another structure of this formula, one from our own calculations in space group Pmma."]}, "run_times": {"this_property": ["PBEsol single point (2 atoms, 392 k-points, spin-polarised): 4 s on 4 vCPUs (AMD EPYC).", "PBEsol relaxation, 2 runs (2 atoms, spin-polarised): 14 s (4,050 k-points, 6 steps) and 26 s (9,386 k-points, 5 steps) on 4 vCPUs (AMD EPYC).", "PBEsol DFPT electron–phonon coupling with its ground state and Boltzmann resistivity (2 atoms, 1,728 k-points, 64-point q-mesh, 32,768-point fine k- and q-mesh, spin-polarised): 19 min on 16 vCPUs (AMD EPYC).", "Together these used 5.1 vCPU-hours."]}}